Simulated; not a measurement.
{"formula": "BaTi5O11", "space_group": "P2_1/c", "property": "point defect", "of": {"defect": "Ba vacancy"}, "method": {"name": "HSE06 supercell at one k-point, with the atoms relaxed from where r²SCAN left them after a search in PBEsol, and corrected for its size, with r²SCAN's changes of energy in a larger supercell of 272 atoms", "program": "VASP 6.6.1, with our DFT code for the band gap and the permittivities, and pydefect 0.10.1 for the correction", "known_error": "This sort of defect wasn't checked systematically, but donors' levels deeper than 0.1 eV were 0.3 eV from measured ones on average, and anion vacancies' 0.5 eV; those tests had no larger supercell and no relaxation in the hybrid."}, "notes": ["Charges from +4 to −2 were calculated, in a supercell of 136 atoms whose images lie 9.9 Å apart. There, at one mean-value k-point, away from Γ, VASP relaxed 84 defect structures with PBEsol, and then, with r²SCAN, the best at each charge that the defect held. A relaxation stops, often at its first step in the second functional, once it is predicted to gain under 4 meV more in the first or 8 meV in the second, and that gain is counted. One that runs out of steps may have up to 50 meV left. The size correction (after Kumagai and Oba) uses a static permittivity of 41 to 60 by axis.", "At a charge of 0 or above, the vacancy's holes can bond the anions around it in many ways. So further starting structures brought those anions together, or moved one towards the empty site. The most promising new structures, if any, were also relaxed in r²SCAN, and count where it finds them clearly lower. A still lower one isn't ruled out.", "Each charge's spin was chosen at a k-point that splits degenerate levels, and in PBEsol unless another came close there, so a higher one may be the true one. Only the nearest neighbours are listed, so longer bonds may be left out.", "In such a compound of Ti, HSE06's gap may be too wide as well as too narrow, and the levels' depths err with it.", "The remaining notes are on the crystal's structure and ground state.", "In a wide-gap oxide of Ti, V, Nb, Ta, Mo or W, the gap in r²SCAN is typically 0 to 15% below the measured edge of absorption, by our tests."], "structure": {"cell": {"a": 7.545, "b": 14.091, "c": 9.939, "beta": 130.28}, "sites": [["Ba", "4e", 0.0344, 0.0823, 0.2346], ["Ti", "4e", 0.0239, 0.661, 0.6559], ["Ti", "4e", 0.2395, 0.1758, 0.6894], ["Ti", "4e", 0.295, 0.6611, 0.0512], ["Ti", "4e", 0.4764, 0.5095, 0.7314], ["Ti", "4e", 0.4906, 0.1743, 0.07], ["O", "4e", 0.0195, 0.6037, 0.84], ["O", "4e", 0.0123, 0.7477, 0.0063], ["O", "4e", 0.2114, 0.5716, 0.6713], ["O", "4e", 0.2346, 0.2394, 0.8709], ["O", "4e", 0.2474, 0.0871, 0.0254], ["O", "4e", 0.2666, 0.7412, 0.8749], ["O", "4e", 0.2809, 0.0833, 0.5835], ["O", "4e", 0.2991, 0.5909, 0.2281], ["O", "4e", 0.4799, 0.2412, 0.2428], ["O", "4e", 0.4988, 0.0979, 0.9119], ["O", "4e", 0.5063, 0.5745, 0.1065]], "relaxed_in": "r²SCAN", "starting_structure": "a measured one from the Crystallography Open Database"}, "values": {"host_band_gap_eV": 4.37, "stable_charges": [3, 2, -2], "further_charges_may_be_stable": true, "transition_levels": [{"charges": "+3/+2", "above_valence_band_eV": 1.07, "below_conduction_band_eV": 3.3}, {"charges": "+2/-2", "above_valence_band_eV": 1.5, "below_conduction_band_eV": 2.87}]}, "ground_state": {"method": "r²SCAN", "program": "our DFT code", "energy_above_hull_meV_per_atom": 1, "magnetic_order": "none"}, "notes_on_the_results": {"notes": ["VASP then relaxed the perfect cell and seven of the defect's structures in HSE06, on the same lattice. The perfect cell's atoms moved by up to 0.05 Å, which gained 0.20 eV, and the defect's structures were given the same moves beforehand. The valence-band top is the perfect cell's highest level, moved by r²SCAN's step from its k-point to the true top. The gap of 4.37 eV is HSE06's by our DFT code on r²SCAN's structure, plus the 0.08 eV by which relaxing widened it at the cell's k-point.", "With r²SCAN, VASP also relaxed the states that are stable or nearly so in a larger supercell, of 272 atoms whose images lie 15.3 Å apart, and corrected them likewise. That changed their energies by −0.03 eV at +3, +0.02 eV at +2, −0.14 eV at +1, −0.08 eV at 0 and +0.05 eV at −2. HSE06 wasn't run in that cell, and its energies at those charges are given the same changes.", "As the Fermi level rises through the gap, the defect's charge goes from +3 to +2, then −2. (+3/+2) lies 1.07 eV above the valence-band top and 3.30 eV below the conduction-band bottom. (+2/−2) lies 1.50 eV above the valence-band top and 2.87 eV below the conduction-band bottom. It takes more than one electron at once (negative U), and there the charge +1 lies 0.17 eV higher, 0 lies 0.38 eV higher and −1 lies 0.54 eV higher.", "Counting from the valence-band top, the study from r²SCAN's energies, in HSE06's gap of 4.29 eV on r²SCAN's structure, has (+3/+2) at 1.00 eV; (+2/−2) at 1.29 eV.", "At a charge of −2, its 10 nearest O (at first 2.66 to 3.22 Å away) move about 0.05 Å outwards. At a charge of +2, with two unpaired electrons and 97% of the atoms' spin on two O, one O atom nearby moves 1.9 Å towards the site, and then has 1 O at 1.21 Å. At a charge of +3, with one unpaired electron and 79% of the atoms' spin on two O, one O atom nearby moves 1.6 Å, and then has 2 O at 1.30 to 1.36 Å.", "At a charge of 0 it can rearrange, but the best such structure that was found misses being stable by 0.38 eV where it comes nearest: one O atom nearby moves 2.7 Å, and then has 1 O at 1.42 Å.", "At a charge of +4 the run of a structure that isn't among the stable ones in r²SCAN didn't finish soundly, and is left out.", "The defect's own relaxation in HSE06 gained 0.16 eV at +3, 0.13 eV at +2, 0.12 eV at +1, 0.10 eV at 0, 0.08 eV at −1 and 0.02 eV at −2.", "The following capture's numbers are only for information, and aren't settled, since one of its two states isn't counted as stable. At a charge of +2 the defect can capture an electron from the conduction-band bottom, which frees 2.70 eV. The atoms then rearrange, by 10.7 amu^½ Å in mass-weighted distance, and give 2.26 eV to phonons, so the emission peaks at 0.44 eV. Of that relaxation, 0.25 eV is the correction for the cell's size, mostly for the ions' polarisation beyond it. The motion and its forces are only those within the cell. An atom moves by 1.5 Å or more, so that distance is too long if a like site lies nearer. By the forces that set off that motion, the phonons' mean energy is 82 meV, and so the Huang–Rhys factor is 28. That makes the band 1.01 eV wide at half its height in the cold, and 1.06 eV at 300 K. The two states' parabolas cross 0.02 eV up, which is the classical barrier to capture without light. Any error in HSE06's gap passes into these energies. This capture is at the level (+2/+1), 1.67 eV above the valence-band top and 2.70 eV below the conduction-band bottom. That isn't among the levels above, since the state at a charge of +1 misses being stable by 0.17 eV where it comes nearest. In that state, with one unpaired electron and 88% of the atoms' spin on two O, one O atom nearby moves 2.6 Å, and then has 1 O at 1.31 Å."]}, "run_times": {"this_property": ["Our DFT code, r²SCAN single point (68 atoms, 12 k-points): 27 s on 4 vCPUs (Intel Xeon 6975P-C).", "Our DFT code, HSE06 single point with band energies (68 atoms, 8 k-points, bands at 4 k-points): 9.8 min on 32 vCPUs (Intel Xeon).", "Our DFT code, r²SCAN single point with band energies (68 atoms, 24 k-points, bands at 4 k-points): 56 s on 4 vCPUs (AMD EPYC 9R45).", "Our DFT code, r²SCAN DFPT Γ-point phonons, permittivity and Born charges with their ground state (68 atoms, 12 k-points, further k-points of its own for the field's response): 8.8 min on 16 vCPUs (AMD EPYC).", "pydefect, finite-size charge corrections, 80 runs: 2 to 11 s each on 4 vCPUs, summing to 4.7 min.", "Its runs, timed or not, include those on the perfect crystal, and the semilocal search for the defect's structures."]}}